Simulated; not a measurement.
{"formula": "K2Zr(BO3)2", "space_group": "R-3m", "property": "point defect", "of": {"defect": "Ba on K's site"}, "method": {"name": "r²SCAN supercell at one k-point, searched from several starting structures in PBEsol, relaxed in VASP, given its energies by single points in our DFT code, corrected for its size, and set against HSE06's band edges", "program": "VASP 6.6.1 for the supercells' structures, with our DFT code for their energies, our DFT code for the band edges and the permittivity, and pydefect 0.10.1 for the correction", "known_error": "Twenty donors' levels were 0.15 eV from measured ones on average, but the seven deeper than 0.1 eV were 0.4 off and the worst 1.4; formation energies were 0.5 eV off for Schottky and Frenkel pairs, nearly all in halides, and a like calculation of neutral oxygen vacancies was 0.8 eV off. All those tests but the oxygen vacancies' had VASP's energies for the supercells, and not our DFT code's. The cells weren't relaxed again in our DFT code, which would usually change the energies only slightly. A capture's relaxation and emission peak are more sensitive to that."}, "notes": ["Charges from +1 to −1 were calculated, in a supercell of 66 atoms whose images lie 10.0 Å apart. There, at one mean-value k-point, away from Γ, VASP relaxed eleven defect structures with PBEsol, and then, with r²SCAN, the best at each charge that the defect held. A relaxation stops, often at its first step in the second functional, once it is predicted to gain under 4 meV more in the first or 8 meV in the second, and that gain is counted. One that runs out of steps may have up to 50 meV left. The size correction (after Kumagai and Oba) uses a static permittivity of 7.7 to 9.7 by axis.", "The remaining notes are on the crystal's structure and ground state.", "The gap in r²SCAN is typically 20 to 30% too narrow, by our tests."], "caution": "Some of these results are doubtful; see the notes after them.", "values": {"host_band_gap_eV": 5.3, "stable_charges": [1, 0], "further_charges_may_be_stable": true, "transition_levels": [{"charges": "+1/0", "above_valence_band_eV": 4.38, "below_conduction_band_eV": 0.92, "kind": "electron localised at the defect"}], "formation_energy_with_fermi_level_at_valence_band_top_eV": {"+1": -3.48, "0": 0.9, "-1": 6.21}, "formation_energy_with_fermi_level_in_mid_gap_eV": -0.84, "growth_for_these_energies": {"favours_the_defect": "most", "chemical_potentials_from_elements_at_0_K_eV": {"Ba": -2.18, "K": -0.86}, "in_equilibrium_with": ["solid ZrB₂ from the Materials Project", "solid BaZrO₃ from the Materials Project", "solid Ba₇Zr(BO₃)₆ (structure by analogy)", "solid BaZr(BO₃)₂ from the Materials Project"]}, "unpaired_electrons": {"+1": 0, "0": 1}, "capture_of_a_carrier": {"charge_before": 0, "captures": "hole", "zero_phonon_line_eV": 4.38, "relaxation_energy_eV": 0.98, "mean_phonon_energy_meV": 105, "huang_rhys_factor": 9.4, "classical_barrier_to_nonradiative_capture_eV": 2.93, "emission_peak_if_radiative_eV": 3.4, "emission_width_at_300_K_eV": 0.77}}, "structure": {"cell": {"a": 5.297, "c": 17.456}, "sites": [["K", "6c", 0, 0, 0.21], ["Zr", "3a", 0, 0, 0], ["B", "6c", 0, 0, 0.404], ["O", "18h", 0.15, 0.85, 0.5955]], "relaxed_in": "r²SCAN", "starting_structure": "a measured one from the Crystallography Open Database"}, "ground_state": {"method": "r²SCAN", "program": "our DFT code", "energy_above_hull_meV_per_atom": 0, "magnetic_order": "none"}, "notes_on_the_results": {"notes": ["Aligned by the mean electrostatic potential, HSE06's valence-band top lies 0.81 eV below r²SCAN's, and its conduction-band bottom 0.35 eV above r²SCAN's, whose gap is 4.13 eV with the supercell's settings. Unless it is said below, a deep level stays put while those edges move, so its depth changes by that edge's shift.", "The formation energies and levels are from single points in our DFT code with r²SCAN, at the same k-point, on the structures that VASP relaxed: the perfect cell's and the defect's at charges of +1 and −1, and also as the trapped electron distorts it. The elements' energies are our DFT code's too, as the chemical potentials are. The structures, the spins, the orbitals that decide which states count and the relaxation that follows a capture are VASP's. So are r²SCAN's own gap and band edges above, and the energy by which the perfect crystal traps a carrier, which therefore compares only roughly with the energies here.", "At the level (+1/0) the electron is localised on a single Zr (one with 6 O neighbours). Its energy is taken from the orbital that it fills, in the distorted cell with that orbital empty, since r²SCAN would spread it out, and moves with the conduction-band bottom from r²SCAN to HSE06. It isn't known whether the defect can turn negative, since no starting structure put a second electron into the first one's distortion.", "At a charge of +1, it has 9 O at 2.76 to 2.87 Å, 4 B at 3.18 to 3.37 Å and 3 K at 3.50 Å, where K had 9 O at 2.80 to 2.95 Å, 4 B at 3.19 to 3.39 Å and 3 K at 3.41 Å. At a charge of 0 the defect has the localised electron. 81% of its orbital is on one Zr. The Zr's 6 bonds to O, of 2.06 to 2.12 Å, lengthen by 0.08 Å.", "At a charge of −1 it or the atoms near it can rearrange, but the best such structure that was found misses being stable by 0.01 eV where it comes nearest: it has 9 O at 2.74 to 2.91 Å, 3 B at 3.16 Å and 3 K at 3.50 to 3.56 Å, where K had 9 O at 2.80 to 2.95 Å, 4 B at 3.19 to 3.39 Å and 3 K at 3.41 Å (of which 1 B is now 4.00 Å away), and 2 B atoms have moved 0.7 Å off their sites.", "At a charge of 0 the defect can capture a hole from the valence-band top, which frees 4.38 eV. The atoms then move, by 1.8 amu^½ Å in mass-weighted distance, and give 0.98 eV to phonons, so the emission peaks at 3.40 eV. Of that relaxation, 0.41 eV is the correction for the cell's size, mostly for the ions' polarisation beyond it. The motion and its forces are only those within the cell. By the forces that set off that motion, the phonons' mean energy is 105 meV, and so the Huang–Rhys factor is 9.4. That makes the band 0.76 eV wide at half its height in the cold, and 0.77 eV at 300 K. The two states' parabolas cross 2.9 eV up, which is the classical barrier to capture without light. Any error in HSE06's gap passes into these energies. Stiff modes rule the phonons' mean energy, so the Huang–Rhys factor is a lower bound. The hole is taken from its band's edge, though by this method it first traps itself in this crystal, by 0.45 eV, which would lower the zero-phonon line by as much. In our tests in GaN, this method's emission peaks were 0.15 to 0.9 eV too low.", "At a charge of −1 the extra electrons spread widely from each of the search's usual starting structures that settled in PBEsol, whose conduction band lies too low. So four distorted starting structures were relaxed again at a k-point where that band lies 0.26 eV higher. The lowest structure that kept those electrons localised was relaxed in r²SCAN at the usual k-point, and kept them there too.", "By this method an electron also traps itself in the perfect crystal, by 0.34 eV, so no more than the rest of its depth binds it to the defect.", "O₂ is taken as no richer than at 1000 K and 1 bar, and all else is at 0 K. With the Fermi level less than 3.48 eV above the valence-band top its energy is below zero, so it would form until it had pushed the Fermi level back.", "Only the nearest neighbours are listed, so longer bonds may be left out. HSE06 often makes so wide a gap too narrow, by a few tenths of an eV or, in the widest, by over 2 eV, so levels may lie further from one edge or both than is given, and one just inside the true gap may be missed. The edges' error also passes into the formation energies of charged states, and of those with a shallow or localised carrier."]}, "run_times": {"this_property": ["Our DFT code, r²SCAN single point (11 atoms, 108 k-points): 6 s on 4 vCPUs (Intel Xeon).", "Our DFT code, HSE06 single point with band energies (11 atoms, 50 k-points, bands at 1 k-point): 9 s on 16 vCPUs (AMD EPYC).", "Our DFT code, r²SCAN single point with band energies (11 atoms, 196 k-points, bands at 4 k-points): 6 s on 4 vCPUs (Intel Xeon).", "Our DFT code, r²SCAN DFPT Γ-point phonons, permittivity and Born charges with their ground state (11 atoms, 108 k-points, further k-points of its own for the field's response): 14 s on 16 vCPUs (Intel Xeon).", "pydefect, finite-size charge corrections, 19 runs: 2 to 5 s each on 4 vCPUs (AMD EPYC), summing to 51 s.", "Our DFT code, r²SCAN single point, 4 runs (66 atoms, 1 k-point): from 14 s to 44 s (charged cell) on 4 vCPUs (Intel Xeon), summing to 2.4 min.", "Our DFT code, r²SCAN single point with band energies (11 atoms, 196 k-points, bands at 16 k-points): 15 s on 4 vCPUs (Intel Xeon).", "Its runs, timed or not, include those on the perfect crystal, and any on an element, but not those behind its hull of competing phases."]}}